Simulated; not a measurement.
{"formula": "C6H18O6P3RuS6", "space_group": "C2/c", "property": "electric field gradients and quadrupole couplings", "method": {"name": "r²SCAN+rVV10", "program": "dft", "known_error": "In our tests on 74 crystals, none a known magnet or with a U, 83 quadrupole couplings lay typically 10% from the measured ones, but small ones can be far off, and in four salts with nearly degenerate d orbitals Fe's Mössbauer splittings were mostly 1.6 to 3 times too large."}, "notes": ["The gradients are for atoms at rest. Vzz is the tensor's principal value of largest size. A coupling is the size of eQVzz/h, for the isotope's tabulated quadrupole moment Q (Stone, IAEA, INDC(NDS)-0833, 2021). A site's number counts its element's sites in the structure's order.", "The gradients are those of the magnetic state, whose order, uneven filling of the orbitals or slight distortion can give a site a gradient or an asymmetry that the structure's symmetry forbids. Where it makes a site's atoms differ, the largest is given. An NQR line leaves out the hyperfine field of that order, which would split it.", "Our tests had no ²H. Where water or a CH₃, NH₃ or NH₄ group turns, a measured coupling is an average, and can be far smaller.", "The remaining notes are on the crystal's structure and ground state.", "Without a U, the gap in r²SCAN+rVV10 of a compound with moments on an open d shell can be several times too narrow.", "r²SCAN+rVV10 can choose the wrong magnetic order, or give one to a crystal that really has none."], "caution": "Some of these results are doubtful; see the notes after them.", "values": {"sites": {"Ru": {"Vzz_1e21_V_per_m2": -16.9, "asymmetry": 0.03, "isotope": "101Ru", "quadrupole_coupling_size_MHz": 188, "highest_NQR_line_MHz": 56.3}, "H1": {"Vzz_1e21_V_per_m2": 2.7, "asymmetry": 0.1, "isotope": "2H", "quadrupole_coupling_size_MHz": 0.186, "highest_NQR_line_MHz": 0.144}, "H2": {"Vzz_1e21_V_per_m2": 2.69, "asymmetry": 0.11, "isotope": "2H", "quadrupole_coupling_size_MHz": 0.186, "highest_NQR_line_MHz": 0.145}, "H3": {"Vzz_1e21_V_per_m2": 2.69, "asymmetry": 0.1, "isotope": "2H", "quadrupole_coupling_size_MHz": 0.186, "highest_NQR_line_MHz": 0.144}, "H4": {"Vzz_1e21_V_per_m2": 2.79, "asymmetry": 0.09, "isotope": "2H", "quadrupole_coupling_size_MHz": 0.193, "highest_NQR_line_MHz": 0.149}, "H5": {"Vzz_1e21_V_per_m2": 2.74, "asymmetry": 0.08, "isotope": "2H", "quadrupole_coupling_size_MHz": 0.19, "highest_NQR_line_MHz": 0.146}, "H6": {"Vzz_1e21_V_per_m2": 2.76, "asymmetry": 0.1, "isotope": "2H", "quadrupole_coupling_size_MHz": 0.191, "highest_NQR_line_MHz": 0.148}, "H7": {"Vzz_1e21_V_per_m2": 2.71, "asymmetry": 0.1, "isotope": "2H", "quadrupole_coupling_size_MHz": 0.187, "highest_NQR_line_MHz": 0.145}, "H8": {"Vzz_1e21_V_per_m2": 2.72, "asymmetry": 0.09, "isotope": "2H", "quadrupole_coupling_size_MHz": 0.188, "highest_NQR_line_MHz": 0.146}, "H9": {"Vzz_1e21_V_per_m2": 2.72, "asymmetry": 0.09, "isotope": "2H", "quadrupole_coupling_size_MHz": 0.188, "highest_NQR_line_MHz": 0.145}, "C1": {"Vzz_1e21_V_per_m2": 5.52, "asymmetry": 0.04}, "C2": {"Vzz_1e21_V_per_m2": 5.39, "asymmetry": 0.04}, "C3": {"Vzz_1e21_V_per_m2": 5.4, "asymmetry": 0.02}, "P1": {"Vzz_1e21_V_per_m2": -2.18, "asymmetry": 0.69}, "P2": {"Vzz_1e21_V_per_m2": -2.76, "asymmetry": 0.21}, "O1": {"Vzz_1e21_V_per_m2": 14.8, "asymmetry": 0.73, "Vzz_axis": "at 24° to its shortest bond (to C)", "isotope": "17O", "quadrupole_coupling_size_MHz": 9.14, "highest_NQR_line_MHz": 2.53}, "O2": {"Vzz_1e21_V_per_m2": 15.2, "asymmetry": 0.7, "Vzz_axis": "at 23° to its shortest bond (to C)", "isotope": "17O", "quadrupole_coupling_size_MHz": 9.43, "highest_NQR_line_MHz": 2.62}, "O3": {"Vzz_1e21_V_per_m2": 15.2, "asymmetry": 0.7, "Vzz_axis": "at 23° to its shortest bond (to C)", "isotope": "17O", "quadrupole_coupling_size_MHz": 9.39, "highest_NQR_line_MHz": 2.61}, "S1": {"Vzz_1e21_V_per_m2": 14.9, "asymmetry": 0.71, "isotope": "33S", "quadrupole_coupling_size_MHz": 25.0, "highest_NQR_line_MHz": 13.5}, "S2": {"Vzz_1e21_V_per_m2": 14.1, "asymmetry": 0.87, "isotope": "33S", "quadrupole_coupling_size_MHz": 23.6, "highest_NQR_line_MHz": 13.2}, "S3": {"Vzz_1e21_V_per_m2": 15.0, "asymmetry": 0.81, "isotope": "33S", "quadrupole_coupling_size_MHz": 25.2, "highest_NQR_line_MHz": 13.9}}}, "structure": {"cell": {"a": 13.823, "b": 10.995, "c": 12.574, "beta": 96.43}, "sites": [["Ru", "4e", 0, 0.1593, 0.25], ["H", "8f", 0.0823, 0.1346, 0.9885], ["H", "8f", 0.081, 0.3992, 0.4523], ["H", "8f", 0.0818, 0.1988, 0.8577], ["H", "8f", 0.1074, 0.2984, 0.6613], ["H", "8f", 0.1015, 0.4464, 0.991], ["H", "8f", 0.1605, 0.2596, 0.9677], ["H", "8f", 0.1822, 0.4801, 0.4096], ["H", "8f", 0.209, 0.3029, 0.7627], ["H", "8f", 0.2224, 0.2378, 0.6349], ["C", "8f", 0.1071, 0.4874, 0.4279], ["C", "8f", 0.1265, 0.1776, 0.9326], ["C", "8f", 0.186, 0.308, 0.677], ["P", "4e", 0, 0.436, 0.25], ["P", "8f", 0.1829, 0.0258, 0.351], ["O", "8f", 0.047, 0.468, 0.834], ["O", "8f", 0.2056, 0.0981, 0.913], ["O", "8f", 0.2083, 0.4267, 0.6371], ["S", "8f", 0.0943, 0.3212, 0.1915], ["S", "8f", 0.0909, 0.1315, 0.4228], ["S", "8f", 0.1213, 0.0074, 0.201]], "relaxed_in": "r²SCAN+rVV10", "starting_structure": "a measured one from the Crystallography Open Database"}, "ground_state": {"method": "r²SCAN+rVV10", "program": "dft", "energy_above_hull_meV_per_atom": 155, "magnetic_order": "ferromagnetic", "kind_of_order_is_decided_in_this_method": false}, "notes_on_the_results": {"notes": ["By Löwdin's projections, O1's p orbital along the axis of Vzz holds 1.35 electrons, and the two across it 1.77 each on average; O2's p orbital along the axis of Vzz holds 1.34 electrons, and the two across it 1.77 each on average; O3's p orbital along the axis of Vzz holds 1.35 electrons, and the two across it 1.77 each on average. These counts move charge from anions to cations, so they compare only between sites with like neighbours, and to about 0.03 electron. In our tests such counts followed large changes of a gradient, but not always those of about 10%.", "Where the asymmetry is near 1, Vzz's sign and axis say little.", "The remaining notes are on the crystal's structure and ground state.", "Its volume ends 7% smaller than in the measured structure from which it began. The calculation leaves out thermal and zero-point expansion.", "The magnetic order is undecided, since the lowest states are too close to rank with confidence. The spins lie 7.2 Å or more apart and hardly couple, so they would be paramagnetic at all but the lowest temperatures.", "The ground state leaves out spin–orbit coupling, which is strong on Ru, and can change or remove the moments, and with them the order and any gap."]}, "run_times": {"this_property": ["r²SCAN+rVV10 single point with electric field gradients (80 atoms, 48 k-points, spin-polarised): 2.2 min on 16 vCPUs (Intel Xeon).", "r²SCAN+rVV10 single point (80 atoms, 48 k-points, spin-polarised): 3.7 min on 16 vCPUs (Intel Xeon).", "Together these used 94 vCPU-minutes."]}}